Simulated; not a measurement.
{"material": "amorphous SiO₂/largely crystalline HfO₂ with an oxide layer of 50% Ce and 50% Yb, at 3.6×10¹⁴ cations/cm²", "family": "thinner and thicker dipole layers between amorphous silica and largely crystalline hafnia", "design": {"dopant": "Ce", "codopant": "Yb", "share": 50, "cations": 4}, "added_cations_1e14_per_cm2": {"Ce": 1.81, "Yb": 1.81}, "method": "Learned potentials made this structure. NEP89 quenched the two films, and PET-MAD relaxed them, and then, with every mass set to 25 u, melted the middle of the stack at 5000 K, held it at 3200 K for 4.5 ps, cooled it to 1400 K in 9 ps and then to 100 K, and relaxed it. r²SCAN in VASP at 420 eV (PAW, Γ point, dipole correction) then relaxed it for up to 12 steps, towards 0.12 eV/Å. Atoms tagged 0 stayed where the potentials put them, and those tagged 2 moved as one body. A threshold shift is the vacuum step of a blank, which is the same stack with a layer of HfO₂, less this stack's. The learned potential is poor for open 4f shells, so it melted Lu in place of Yb, and only the DFT relaxation tells the two apart. There Yb is trivalent, with its 4f electrons held in the core, so their levels are left out of the gap. Our DFT code has no PAW file of Eu, Gd or Yb with 4f in the core, so VASP calculated these cells. The undoped ones are our DFT code's. The blank's layer has as many cations as this one. What HSE06 adds to the blank is taken from a blank with eight. No cell was tested for whether bonds still join the silica to the hafnia.", "check_against_measurements": "At this dose the method failed its check. With La, Al and Y, mean shifts from the blank were 0.165 V off, where predicting no shift gives 0.166, though the three came out in the measured order. From the stack with no layer, which wasn't the check's zero, they were 0.05 V off. The measured values were interpolated or scaled from other doses, and the other elements and quantities are unchecked at this one. No measured shift was compared for Ce. No measured shift was compared for Yb.", "limits": "There is no silicon channel, gate metal or fixed charge, and the layer was put at the interface by hand. The potentials have no explicit long-range electrostatics. PET-MAD's energies favour large dipoles more than r²SCAN's do, so it probably exaggerates differences between layers. The slab's free faces can set its gap. The melt's height is fixed by an assumed volume for each oxide, which the added thickness mostly repeats.", "note": "This is one small glass. Its step scatters from glass to glass by 0.6 to 1.2 V, depending on the layer, so only the mean of many is a prediction. A state's shares are of its weight inside VASP's PAW spheres, and another division would give other shares.", "zero_of_the_shifts": "The blank only adds HfO₂ to HfO₂, which should shift nothing, yet its vacuum step lies 0.21 ± 0.05 V from that of the stack with no layer, for an unknown cause. So the zero of these shifts is unsure by about that much, and those from the blank were mostly more negative than the measured ones.", "threshold_shift_of_all_cells_V": {"mean": -0.228, "standard_error": 0.074, "cells": 122, "mean_from_the_stack_with_no_layer": -0.015}, "r2SCAN": {"vacuum_step_hafnia_less_silica_eV": -2.263, "slab_gap_eV": 1.541, "highest_filled_state_shares": {"O": 0.96, "Si": 0.0, "Hf": 0.02, "Yb": 0.02, "Ce": 0.0}, "lowest_empty_state_shares": {"O": 0.01, "Si": 0.0, "Hf": 0.0, "Yb": 0.0, "Ce": 0.99}, "threshold_shift_V": 0.398, "largest_force_left_eV_per_angstrom": 0.142, "dopants": {"Ce": {"effective_coordination_number": 5.21, "oxygen_bond_angstrom": 2.246, "share_of_its_oxygens_on_Si": 0.1, "share_of_its_oxygens_on_Hf": 0.9}, "Yb": {"effective_coordination_number": 4.36, "oxygen_bond_angstrom": 2.175, "share_of_its_oxygens_on_Si": 0.33, "share_of_its_oxygens_on_Hf": 0.56}}, "Si_O_Si_bridges": 43, "oxygens_on_one_Si": 10, "O_O_bonds": 0}, "structure_from_the_learned_potentials": {"cell_angstrom": [10.5, 10.5, 28.0], "elements": "O Si O O Si Si O O O O O Si O Si O Si O O Si O O O O Si Si O Si O Si O Si O O O Si Si O O Si O O O Si O Si O Si Si Si O O O Si Si O O O Si O O O O O O O Si O O O O O O O O O Hf Hf O O O O O O O O Hf O O O O O O O Hf O O O O O O Hf Hf O O O O Hf O Hf Hf O O O Hf Hf O O O O Hf O O O Hf O Hf O O O Hf Hf Hf O Hf O Hf O Hf Hf Hf Hf O O Hf Yb O Ce O O O Ce O O Yb O", "tags": "10000011001001100010110110111100101010111001000100110000111000100000101021221112222212211222121221111221111112211112122111212222222222111122111111111111111", "positions_angstrom": [[8.473, 9.11, 9.649], [5.124, 1.172, 6.255], [5.323, 3.706, 8.592], [8.865, 1.651, 5.957], [7.66, 2.62, 6.476], [10.136, 1.412, 6.928], [9.573, 4.066, 10.179], [3.868, 0.388, 10.319], [8.237, 4.099, 6.224], [4.528, 6.225, 8.599], [9.287, 8.124, 16.601], [8.641, 9.618, 8.084], [7.549, 8.554, 5.233], [4.729, 1.344, 11.256], [3.77, 2.61, 11.607], [0.167, 6.698, 8.619], [8.772, 8.165, 7.382], [3.753, 8.69, 9.06], [2.888, 10.006, 9.441], [9.89, 0.076, 7.806], [1.832, 4.322, 12.134], [5.223, 0.546, 12.536], [0.75, 8.021, 7.822], [10.43, 8.844, 13.377], [0.561, 0.319, 11.193], [2.434, 0.303, 8.118], [7.555, 8.023, 10.496], [8.04, 6.456, 10.7], [2.596, 3.53, 10.962], [3.357, 4.577, 10.02], [5.025, 7.752, 8.643], [9.002, 6.321, 5.414], [6.015, 1.828, 10.337], [10.246, 2.674, 7.956], [9.496, 4.416, 13.97], [6.013, 2.256, 8.789], [8.14, 4.731, 14.802], [3.163, 4.462, 7.195], [10.429, 2.765, 9.613], [1.423, 1.168, 12.251], [7.119, 10.014, 14.371], [3.552, 1.296, 5.874], [1.809, 5.321, 6.893], [0.588, 9.746, 14.579], [9.44, 5.14, 6.442], [1.423, 5.681, 8.446], [2.34, 0.419, 6.508], [9.392, 5.538, 10.907], [8.935, 7.883, 5.774], [7.305, 10.165, 7.36], [1.497, 9.835, 10.272], [9.579, 5.245, 12.508], [4.047, 4.688, 8.587], [1.264, 8.144, 6.273], [5.156, 1.198, 7.892], [0.493, 4.634, 6.172], [6.158, 7.948, 9.733], [7.434, 8.619, 13.534], [10.07, 1.33, 10.326], [9.471, 5.82, 7.92], [0.996, 1.225, 6.103], [10.416, 8.448, 5.37], [10.129, 9.813, 12.1], [2.024, 6.709, 6.027], [6.22, 2.295, 5.764], [6.49, 9.203, 6.312], [7.465, 2.416, 8.081], [5.609, 8.139, 7.167], [10.44, 6.634, 10.231], [2.268, 9.375, 5.986], [1.512, 2.885, 9.939], [5.518, 10.246, 5.577], [4.403, 5.174, 22.717], [0.244, 8.756, 19.003], [6.887, 10.423, 20.95], [8.362, 3.423, 22.336], [6.952, 4.97, 16.328], [5.296, 8.742, 19.021], [0.241, 5.158, 14.783], [1.637, 3.42, 20.951], [4.405, 8.672, 22.714], [6.884, 3.424, 20.954], [9.609, 3.432, 20.749], [4.405, 1.673, 22.714], [0.953, 6.777, 17.078], [5.772, 5.174, 21.244], [4.362, 10.425, 20.757], [5.692, 3.48, 16.95], [5.57, 10.413, 16.725], [1.637, 6.92, 20.953], [1.963, 1.668, 22.764], [9.657, 1.675, 22.703], [0.418, 1.692, 19.163], [0.524, 5.17, 21.236], [3.779, 7.173, 16.784], [7.217, 8.674, 22.765], [1.962, 5.168, 22.766], [6.513, 6.822, 17.207], [0.243, 5.124, 19.094], [2.203, 2.204, 15.584], [9.471, 0.103, 18.692], [0.527, 8.669, 21.234], [4.358, 6.925, 20.758], [2.659, 5.072, 15.045], [5.642, 1.624, 19.136], [2.67, 10.159, 17.438], [5.189, 0.218, 14.477], [0.087, 0.272, 16.991], [4.846, 6.931, 18.382], [0.527, 1.669, 21.233], [7.218, 1.672, 22.764], [8.023, 9.22, 18.539], [8.414, 1.741, 18.385], [4.461, 0.058, 18.416], [4.607, 3.301, 18.681], [1.963, 8.671, 22.764], [4.038, 9.143, 14.67], [6.886, 6.923, 20.954], [1.64, 10.42, 20.948], [1.638, 1.557, 17.42], [4.777, 2.101, 14.722], [9.799, 2.858, 13.862], [9.656, 5.175, 22.71], [9.5, 3.38, 18.634], [9.657, 8.672, 22.705], [8.363, 6.921, 22.338], [4.357, 3.428, 20.759], [9.61, 6.924, 20.749], [7.215, 5.173, 22.767], [3.108, 3.419, 22.343], [8.363, 10.421, 22.334], [5.774, 1.672, 21.243], [9.613, 10.424, 20.749], [3.109, 10.419, 22.34], [3.12, 4.139, 17.432], [1.741, 5.844, 13.342], [3.24, 1.787, 18.596], [4.073, 3.657, 15.569], [3.109, 6.919, 22.343], [5.775, 8.673, 21.242], [4.488, 7.191, 14.8], [5.409, 5.148, 19.128], [8.369, 4.841, 17.816], [1.35, 4.938, 16.598], [0.768, 1.439, 14.15], [7.213, 8.646, 11.952], [7.307, 8.949, 16.607], [0.306, 3.274, 17.099], [0.853, 7.579, 13.09], [3.504, 6.689, 13.225], [9.583, 6.959, 18.428], [6.476, 7.613, 14.403], [8.973, 8.268, 13.845], [1.108, 8.897, 16.583], [5.291, 5.229, 15.141]]}, "structure_after_r2SCAN": {"cell_angstrom": [10.5, 10.5, 28.0], "elements": "O Si O O Si Si O O O O O Si O Si O Si O O Si O O O O Si Si O Si O Si O Si O O O Si Si O O Si O O O Si O Si O Si Si Si O O O Si Si O O O Si O O O O O O O Si O O O O O O O O O Hf Hf O O O O O O O O Hf O O O O O O O Hf O O O O O O Hf Hf O O O O Hf O Hf Hf O O O Hf Hf O O O O Hf O O O Hf O Hf O O O Hf Hf Hf O Hf O Hf O Hf Hf Hf Hf O O Hf Yb O Ce O O O Ce O O Yb O", "tags": "10000011001001100010110110111100101010111001000100110000111000100000101021221112222212211222121221111221111112211112122111212222222222111122111111111111111", "positions_angstrom": [[8.488, 9.128, 9.643], [5.124, 1.172, 6.255], [5.323, 3.706, 8.592], [8.865, 1.651, 5.957], [7.66, 2.62, 6.476], [10.136, 1.412, 6.928], [9.546, 4.121, 10.179], [3.88, 0.408, 10.292], [8.237, 4.099, 6.224], [4.528, 6.225, 8.599], [9.559, 8.564, 16.51], [8.641, 9.618, 8.084], [7.549, 8.554, 5.233], [4.706, 1.375, 11.237], [3.756, 2.642, 11.591], [0.167, 6.698, 8.619], [8.772, 8.165, 7.382], [3.753, 8.69, 9.06], [2.89, 10.011, 9.442], [9.89, 0.076, 7.806], [1.973, 4.465, 12.204], [5.124, 0.593, 12.558], [0.75, 8.021, 7.822], [10.442, 9.032, 13.402], [0.566, 0.413, 11.195], [2.434, 0.303, 8.118], [7.556, 8.067, 10.485], [8.054, 6.517, 10.742], [2.597, 3.601, 10.989], [3.363, 4.612, 10.019], [5.025, 7.752, 8.643], [9.002, 6.321, 5.414], [6.012, 1.844, 10.347], [10.246, 2.674, 7.956], [9.695, 4.649, 13.988], [6.013, 2.256, 8.789], [8.38, 5.092, 14.834], [3.163, 4.462, 7.195], [10.406, 2.823, 9.607], [1.397, 1.292, 12.261], [7.157, 10.386, 14.234], [3.552, 1.296, 5.874], [1.809, 5.321, 6.893], [0.691, 9.961, 14.525], [9.44, 5.14, 6.442], [1.423, 5.681, 8.446], [2.34, 0.419, 6.508], [9.404, 5.596, 10.905], [8.935, 7.883, 5.774], [7.305, 10.165, 7.36], [1.507, 9.906, 10.304], [9.686, 5.355, 12.492], [4.047, 4.688, 8.587], [1.264, 8.144, 6.273], [5.156, 1.198, 7.892], [0.493, 4.634, 6.172], [6.161, 7.954, 9.735], [7.437, 8.939, 13.47], [10.06, 1.389, 10.319], [9.471, 5.82, 7.92], [0.996, 1.225, 6.103], [10.416, 8.448, 5.37], [10.114, 9.922, 12.088], [2.024, 6.709, 6.027], [6.22, 2.295, 5.764], [6.49, 9.203, 6.312], [7.465, 2.416, 8.081], [5.609, 8.139, 7.167], [10.456, 6.679, 10.226], [2.268, 9.375, 5.986], [1.469, 2.99, 10.0], [5.518, 10.246, 5.577], [4.733, 5.688, 22.559], [0.601, 9.267, 18.837], [7.218, 10.936, 20.792], [8.693, 3.937, 22.178], [7.166, 5.422, 16.284], [5.648, 9.252, 18.92], [0.511, 5.381, 14.708], [1.968, 3.934, 20.793], [4.735, 9.186, 22.556], [7.215, 3.938, 20.796], [9.94, 3.945, 20.591], [4.736, 2.186, 22.556], [1.218, 7.245, 16.868], [6.103, 5.688, 21.086], [4.693, 10.939, 20.599], [5.93, 3.901, 16.814], [5.831, 10.815, 16.621], [1.968, 7.433, 20.795], [2.293, 2.182, 22.606], [9.988, 2.189, 22.545], [0.752, 2.185, 19.028], [0.854, 5.684, 21.078], [4.004, 7.498, 16.832], [7.547, 9.188, 22.607], [2.292, 5.681, 22.608], [6.82, 7.315, 17.12], [0.601, 5.604, 18.914], [2.518, 2.574, 15.437], [9.857, 0.592, 18.515], [0.857, 9.183, 21.076], [4.689, 7.439, 20.6], [2.956, 5.573, 14.958], [5.968, 2.141, 18.994], [3.028, 10.666, 17.395], [5.21, 0.504, 14.494], [0.504, 0.769, 16.81], [5.184, 7.428, 18.329], [0.858, 2.183, 21.075], [7.548, 2.186, 22.606], [8.353, 9.792, 18.352], [8.783, 2.216, 18.215], [4.783, 0.55, 18.359], [4.879, 3.774, 18.545], [2.293, 9.185, 22.606], [3.972, 9.456, 14.836], [7.217, 7.436, 20.796], [1.97, 10.934, 20.79], [2.007, 2.082, 17.332], [5.082, 2.451, 14.61], [9.914, 3.072, 13.977], [9.986, 5.689, 22.552], [9.808, 3.861, 18.485], [9.988, 9.185, 22.547], [8.694, 7.435, 22.18], [4.688, 3.942, 20.601], [9.94, 7.438, 20.591], [7.546, 5.686, 22.609], [3.438, 3.933, 22.185], [8.694, 10.935, 22.176], [6.105, 2.186, 21.084], [9.944, 10.937, 20.591], [3.44, 10.933, 22.182], [3.346, 4.431, 17.266], [1.919, 6.128, 13.226], [3.557, 2.248, 18.581], [4.35, 4.021, 15.412], [3.44, 7.433, 22.185], [6.106, 9.187, 21.084], [4.511, 7.487, 14.75], [5.728, 5.617, 18.977], [8.656, 5.321, 17.727], [1.634, 5.383, 16.494], [0.912, 1.681, 14.196], [7.239, 8.776, 11.908], [7.571, 9.412, 16.455], [0.62, 3.716, 16.98], [0.809, 7.729, 13.113], [3.599, 7.112, 13.086], [9.895, 7.432, 18.264], [6.439, 8.032, 14.392], [8.947, 8.572, 13.92], [1.567, 9.351, 16.479], [5.53, 5.64, 15.055]]}, "run_times": ["melt and quench of 2 cells with the learned potential PET-MAD, 64 runs (155 atoms): 1,972 to 4,486 s each on 4 vCPUs (AMD EPYC, Intel Xeon).", "r²SCAN relaxation in VASP, 128 runs (155 atoms): 1,279 to 12,850 s each on 16 vCPUs (AMD EPYC, Intel Xeon).", "HSE06 single point in VASP, 4 runs (155 atoms): 1,274 to 2,523 s each on 16 vCPUs (AMD EPYC, Intel Xeon)."]}